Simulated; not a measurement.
{"subject": "Diffusion of one V adatom on Mg(0001)", "series": ["Adatoms on Mg(0001), in which the adatom changes", "V adatoms on metals' close-packed faces, in which the substrate's metal changes"], "substrate": "The cell has Mg₆₄ and one adatom, in 12.71 × 12.71 Å at 60°, and is 23.2 Å high. It was cut from the hcp crystal (a = 3.177 Å in r²SCAN+rVV10, and r²SCAN+rVV10's c/a of 1.618), with close-packed rows along x, and its lowest 32 atoms are held. The clean slab was relaxed in each semilocal method, also from one random shake, which found nothing lower by over 0.02 eV. No other reconstruction was tried, whatever the real face does.", "method": {"r²SCAN+rVV10": "Plane-wave PAW in the DFT code, with a cutoff of 450 eV (the middle of a smooth one), 3 × 3 k-points centred on Γ, Gaussian smearing of 0.15 eV extrapolated to zero, and a dipole correction. Spin is collinear, with a free moment. Each site and saddle is converged to 0.03 eV/Å on DFT's own forces, and each saddle's DFT curvature along its path is negative or nearly zero, unless a doubt says otherwise. Forces had an SCF tolerance of 1e-6 eV an atom, which is looser than the default. Each energy had the default, and the program's search for lower electronic states.", "PBEsol": "Converged in the same way at its own lattice constant (-0.0%), with a cutoff of 420 eV. Its points began at r²SCAN+rVV10's, and it had no search of its own for other sites or paths.", "RPBE": "Converged in the same way at its own lattice constant (+1.7%), with a cutoff of 420 eV. Its points began at r²SCAN+rVV10's, and it had no search of its own for other sites or paths.", "search": "The learned potential PET-OMat-S v1.0.0, corrected to this case's 13 r²SCAN+rVV10 points, proposed the structures. From 6 unlike places it found 1 site and traced 2 paths between sites, and 2 exchanges with one surface atom, of which DFT followed the lowest if it came within about 0.6 eV of the hops. Every energy here is DFT's, but which sites a saddle joins, and the stability of each point in other directions, rest on that corrected potential. An exchange that DFT didn't follow can still end far below the adatom's lowest site.", "left_out": "The energies have no zero-point or thermal part, and no spin–orbit coupling. The cell is neutral, and the surface has no defects but those named."}, "known_errors": ["Against 87 measured barriers on flat faces, mostly of metals, r²SCAN+rVV10's median error is 26% (0.08 eV), more often too high than too low, which misses our mark of 20%. Between cases that share an adatom or a substrate and differ by over 0.1 eV, it has the right order in 169 of 186 pairs, with a mean error of 47% of the mean difference. The measurements have errors too, and those of different laboratories sometimes differ severalfold. On the 67 that all three have, the median errors are 25% in r²SCAN+rVV10, 26% in PBEsol and 19% in RPBE.", "Against 26 measured adsorption energies of metal atoms, nearly all on metals, r²SCAN+rVV10's median error is 26% (0.53 eV; always guessing the measured median gives 15%), and it binds too strongly in 21. That misses our mark of 10%.", "A harder search from other starts, begun on another potential, was made for 24 random cases of this sort. It changed none of 31 barriers by over 0.03 eV, and 2 more had a value in only one of the searches. Rearranged structures are only met by chance, and it met one over 0.1 eV below the usual search's lowest in 1 of those cases. In one its lowest site was 1.6 eV (20%) higher.", "In 15 random cases on flat metals, two more layers with a finer k-mesh and more vacuum changed barriers by a mean of 0.01 eV (2% of their mean size) and at most 0.03 eV, and adsorption energies by a mean of 0.04 eV (1% or less of their mean size) and at most 0.14 eV. In 1 case the larger cell gave no barrier. In one more the two cells' lowest sites were unlike structures, 2.8 eV apart.", "In 11 random cases on flat metals, a wider cell changed barriers by a mean of 0.01 eV (3% of their mean size) and at most 0.07 eV, and adsorption energies by a mean of 0.04 eV (1% of their mean size) and at most 0.11 eV. In one more the two cells' lowest sites were unlike structures, 1.1 eV apart."], "meanings": "An adsorption energy is from the clean slab and the free atom, and is negative where the atom binds. A barrier for hopping is the highest saddle on the lowest route that was found from the adatom's lowest site to a copy of it, less that site's energy. A structure counts as rearranged, and not as a site, if an atom of the slab has left its place, or if the adatom lies over 2 Å below where it would touch the slab from above (by covalent radii).", "energies_eV": {"barrier for hopping, in the easiest direction": {"r²SCAN+rVV10": 0.043, "PBEsol": 0.044, "RPBE": 0.034}, "adsorption energy": {"r²SCAN+rVV10": -2.04, "PBEsol": -2.432, "RPBE": -1.962}}, "agreement_between_methods": ["The barrier for hopping spans 0.010 eV among these 3 methods, or 25% of their mean size.", "The adsorption energy spans 0.470 eV among these 3 methods, or 22% of their mean size.", "They agree on the sign of each energy that more than one of them gives."], "rates_per_second": {"about": "At 25, 100, 250 and 400 °C, for crossing one copy of that saddle from the site that its barrier counts from, by transition-state theory with no tunnelling or recrossing. Every method takes r²SCAN+rVV10's prefactors, which treat the adatom alone, on a held slab, as a quantum harmonic oscillator. The prefactors haven't been checked against measurements, and an error of 0.1 eV in a barrier changes a rate 49-fold at 25 °C and 5.6-fold at 400 °C.", "hopping, in the easiest direction": {"prefactor": "1.8e12, 1.8e12, 1.8e12, 1.8e12 (from vibrations of 1.4, 2.8 and 4.2 THz at the site, and 2.3 and 4.1 THz across the saddle)", "note": "The barrier is under 3 kT from 25 °C in r²SCAN+rVV10, PBEsol and RPBE. The motion is then no longer by separate hops, and the rate is only a scale.", "r²SCAN+rVV10": "3.4e11, 4.8e11, 7.0e11, 8.7e11", "PBEsol": "3.3e11, 4.6e11, 6.9e11, 8.5e11", "RPBE": "4.9e11, 6.3e11, 8.6e11, 1.0e12", "fastest_over_slowest": "1.5, 1.4, 1.2, 1.2"}}, "routes_in_r²SCAN+rVV10": {"barrier for hopping, in the easiest direction": "Routes of this height span the whole plane. On the corrected potential one of them has 2 moves, of 1.9 and 1.2 Å, and advances by (1.6, -2.8) Å."}, "sites_and_saddles_in_r²SCAN+rVV10": {"lowest site": {"place": "0.2 Å from a bridge", "nearest_neighbours_A": "2 Mg at 2.74, 1 Mg at 3.07", "height_over_the_clean_slab's_outermost_atom_A": 1.9, "most_displaced_atom_of_the_slab": "Mg, by 0.26 Å", "adatom's_Hirshfeld_moment_muB": 3.87, "cell's_moment_muB": 3.95, "change_in_the_work_function_eV": -0.38, "atoms_around_the_adatom_A": "V 0.00 0.00 0.00; Mg 0.67 -1.59 -2.13; Mg -1.04 1.39 -2.12; Mg 2.12 1.23 -1.84; Mg -2.44 -1.41 -1.76; Mg 3.81 -1.48 -1.88; Mg 0.62 4.05 -1.89"}, "saddle of the hop": {"energy_over_the_lowest_site_eV": 0.043, "place": "an hcp hollow (above an atom of the second layer)", "nearest_neighbours_A": "1 Mg at 2.79, 1 Mg at 2.80, 1 Mg at 2.83", "height_over_the_clean_slab's_outermost_atom_A": 1.94, "most_displaced_atom_of_the_slab": "Mg, by 0.16 Å", "adatom's_Hirshfeld_moment_muB": 3.91, "cell's_moment_muB": 4.02, "change_in_the_work_function_eV": -0.4, "adatom's_rough_share_of_the_motion_along_the_path": 0.7, "atoms_around_the_adatom_A": "V 0.00 0.00 0.00; Mg 1.56 -0.99 -2.09; Mg -0.08 1.86 -2.09; Mg -1.70 -0.97 -2.05; Mg 3.04 1.77 -1.86; Mg -0.07 -3.66 -1.88; Mg -3.22 1.78 -1.88"}}, "clean_surface": {"work_function_eV": {"r²SCAN+rVV10": 3.96, "PBEsol": 3.86, "RPBE": 3.73}}, "free_atom": {"moment_muB": {"r²SCAN+rVV10": 5.0, "PBEsol": 5.0, "RPBE": 5.0}, "has_fractional_occupations_in": ["PBEsol"], "note": "Each is that method's lowest state, while the real atom has 3 unpaired electrons (by ASE's table)."}, "run_times": ["r²SCAN+rVV10 relaxation of a bulk metal in the DFT code (2 atoms): 15 s on 8 vCPUs (AMD EPYC).", "r²SCAN+rVV10 relaxation of a clean slab (64 atoms): 142 s on 16 vCPUs (AMD EPYC).", "search for sites and paths on the learned potential PET-OMat-S v1.0.0 (65 atoms): 147 s on 8 vCPUs (Intel Xeon).", "r²SCAN+rVV10 single points that steer the search in the DFT code, 4 runs (65 atoms): 16 to 27 s each on one H100.", "search for sites and paths on the learned potential PET-OMat-S v1.0.0, corrected to the DFT points so far, 3 runs (65 atoms): 143 to 252 s each on 8 vCPUs (AMD EPYC, Intel Xeon).", "r²SCAN+rVV10 points that settle a minimum, and its search for lower states, in the DFT code (65 atoms): 27 s on one H100.", "r²SCAN+rVV10 points that settle a saddle, and its search for lower states, in the DFT code, 2 runs (65 atoms): 40 to 42 s each on one H100.", "r²SCAN+rVV10 single point of a clean slab, with the search for lower states, in the DFT code (64 atoms): 157 s on 16 vCPUs (AMD EPYC).", "r²SCAN+rVV10 states of a free atom in the DFT code (1 atoms): 68 s on 8 vCPUs (AMD EPYC).", "r²SCAN+rVV10 single points for the adatom's vibrations in the DFT code, 2 runs (65 atoms): 37 s each on one H100.", "PBEsol relaxation of a bulk metal in the DFT code (2 atoms): 7 s on 8 vCPUs (AMD EPYC).", "PBEsol relaxation of a clean slab, 2 runs (64 atoms): 26 to 138 s each on 16 vCPUs (AMD EPYC, Intel Xeon).", "PBEsol single point of a clean slab, with the search for lower states, in the DFT code (64 atoms): 162 s on 16 vCPUs (Intel Xeon).", "PBEsol states of a free atom in the DFT code (1 atoms): 22 s on 8 vCPUs (AMD EPYC).", "PBEsol points that settle a minimum, and its search for lower states, in the DFT code (65 atoms): 29 s on one H100.", "PBEsol points that settle a saddle, and its search for lower states, in the DFT code, 2 runs (65 atoms): 27 s each on one H100.", "RPBE relaxation of a bulk metal in the DFT code (2 atoms): 7 s on 8 vCPUs (AMD EPYC).", "RPBE relaxation of a clean slab, 2 runs (64 atoms): 17 to 274 s each on 16 vCPUs (AMD EPYC, Intel Xeon).", "RPBE single point of a clean slab, with the search for lower states, in the DFT code (64 atoms): 136 s on 16 vCPUs (AMD EPYC).", "RPBE states of a free atom in the DFT code (1 atoms): 31 s on 8 vCPUs (AMD EPYC).", "RPBE points that settle a minimum, and its search for lower states, in the DFT code (65 atoms): 35 s on one H100.", "RPBE points that settle a saddle, and its search for lower states, in the DFT code, 2 runs (65 atoms): 34 to 38 s each on one H100."]}